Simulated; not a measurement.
{"series": "Capture at the levels of Al_Si–Pt_Si in silicon", "what_changes": "the charge", "about": "These values are gathered from the members' own records, and the series may have further members that aren't given here. A pair of members is compared in the methods that have both. The methods disagree on it if two put it in opposite orders, each by more than any stated margin, and it's otherwise too close to tell if one is within that margin. Signs are counted likewise. A percentage is null where the mean size is within the margin. Agreement between methods doesn't show that they're right.", "quantities": [{"quantity": "the level above the valence band, in eV", "methods_and_checks": ["DFT, in supercells of 120 to 224 sites, with the screened hybrid HSE06, r²SCAN with 1/ε∞ of exact exchange (DD-r²SCAN), the middle-range hybrid HISS and plain r²SCAN. Each has its own band edges and its own curves, along the line between the two charges' minima. A small v is a vacancy. HSE06's levels passed their lab check, missing 55 measured ones, mostly in Si, Ge and GaN, by 0.13 eV on average (10% of the gap), while HISS's and r²SCAN's failed it. HSE06's differences within a host missed by 0.14 eV, nearly their own mean size, its only three in oxides were about 0.4 eV too shallow, and no gate oxide or silicon nitride was checked."], "members": [{"member": "(+1/0)", "HSE06": 0.34, "DD-r²SCAN": 0.32, "HISS": 0.42, "r²SCAN": 0.2}, {"member": "(0/-1)", "note": "Its own record has further notes.", "HSE06": 0.63, "DD-r²SCAN": 0.65, "HISS": 0.77, "r²SCAN": 0.5}], "agreement": {"margin": 0.03, "all methods": {"on_each_member's_sign": {"agree": 2, "disagree": 0}, "on_each_pair's_order": {"disagree": 0}}, "DD-r²SCAN against HSE06": {"on_each_member's_sign": {"agree": 2, "disagree": 0}, "on_each_pair's_order": {"disagree": 0}, "mean_difference": 0.0, "mean_absolute_difference_as_percent_of_the_mean_size": 4.1, "mean_absolute_difference_in_changes_between_members_as_percent_of_their_mean_size": 13.8}, "HISS against HSE06": {"on_each_member's_sign": {"agree": 2, "disagree": 0}, "on_each_pair's_order": {"disagree": 0}, "mean_difference": 0.11, "mean_absolute_difference_as_percent_of_the_mean_size": 22.7, "mean_absolute_difference_in_changes_between_members_as_percent_of_their_mean_size": 20.7}, "r²SCAN against HSE06": {"on_each_member's_sign": {"agree": 2, "disagree": 0}, "on_each_pair's_order": {"disagree": 0}, "mean_difference": -0.135, "mean_absolute_difference_as_percent_of_the_mean_size": 27.8, "mean_absolute_difference_in_changes_between_members_as_percent_of_their_mean_size": 3.4}}}, {"quantity": "the mean of the two charges' relaxation energies, in eV", "methods_and_checks": ["DFT, in supercells of 120 to 224 sites, with the screened hybrid HSE06, r²SCAN with 1/ε∞ of exact exchange (DD-r²SCAN), the middle-range hybrid HISS and plain r²SCAN. Each has its own band edges and its own curves, along the line between the two charges' minima. A small v is a vacancy. These missed their lab check: 20 in HSE06, mostly in GaN, were too large by 0.17 eV on average (53% of their mean), as an offset and not a factor, though changes within a host were good to 28%."], "members": [{"member": "(+1/0)", "HSE06": 0.14, "DD-r²SCAN": 0.12, "r²SCAN": 0.09}, {"member": "(0/-1)", "note": "Its own record has further notes.", "HSE06": 0.16, "DD-r²SCAN": 0.15, "HISS": 0.19, "r²SCAN": 0.13}]}, {"quantity": "the classical barrier to capturing an electron, in eV, where the level is in the gap and the curves give one under 2.5"}]}